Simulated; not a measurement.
{"formula": "MgPt3Si", "space_group": "Cm", "property": "relaxed structure and formation energy", "method": {"name": "r²SCAN", "program": "our DFT code", "known_error": "On alloys and other crystals with few anions or none in our tests, it missed measured formation enthalpies by 0.05 eV per atom and volumes by 1.5% on average. Its competing phases and elements may have used any of our builds. Put on one zero, their energies agreed within 0.13 meV per atom in nine of ten, but about one magnetic run in fifty ended in another state."}, "notes": ["A learned potential took the relaxation's first steps, and DFT finished it. No distortion of lower symmetry was looked for, except any that an order of spins or orbitals brings, so the crystal may be unstable against one.", "The values with spin–orbit coupling rest on a further run, with no atom moved. All the others leave it out. In our tests on six compounds, our DFT code and VASP differed by 0.01 eV per atom on average in the coupling's effect on the formation energy.", "The hull is built from a list of measured and predicted phases of these elements, in the same method. Most of those were relaxed by a learned potential and then loosely by DFT, which in a few left the potential's cell as it was.", "In our tests the cohesive energies of 22 transition metals missed by 0.4 eV per atom on average, and a compound carries its elements' errors in proportion.", "The states at the Fermi level are averaged over about 0.1 eV.", "A label such as Mg1 counts that element's sites, in the structure's order.", "The formation energy is relative to hcp Mg, fcc Pt and diamond Si.", "Our list of phases has no other structure of this formula, so none was compared."], "values": {"formation_energy_eV_per_atom": -0.739, "energy_above_hull_meV_per_atom": 87, "cohesive_energy_eV_per_atom": 5.42, "band_gap_eV": 0.0, "states_at_fermi_level_per_eV_per_atom": 0.27, "unenhanced_sommerfeld_coefficient_mJ_per_K2_per_mol_of_atoms": 0.64, "density_g_per_cm3": 12.73, "volume_Å3_per_atom": 16.64, "magnetic_order": "none", "formation_energy_with_spin_orbit_eV_per_atom": -0.7, "band_gap_with_spin_orbit_eV": 0.0, "states_at_fermi_level_with_spin_orbit_per_eV_per_atom": 0.27, "dimensions_of_bonding": 3, "is_polar": true, "nearest_neighbours_Å": {"Pt–Si": 2.32, "Mg–Pt": 2.77}, "neighbours": {"Mg1": "8 Pt (2 at 2.77, 4 at 2.82 and 2 at 2.83 Å) and 1 Si at 3.11 Å [4 more Si at 3.58 to 3.68 Å]", "Mg2": "9 Pt at 2.77 to 3.07 Å and 3 Si (2 at 2.99 and 1 at 3.25 Å)", "Pt1": "2 Si at 2.33 and 2.51 Å, 7 Pt at 2.70 to 2.95 Å and 3 Mg (2 at 2.77 and 1 at 2.93 Å)", "Pt2": "2 Si at 2.32 and 2.41 Å (129° apart), 7 Pt at 2.88 to 3.04 Å and 2 Mg at 3.07 Å", "Pt3": "2 Si at 2.38 Å (91° apart), 5 Pt at 2.68 to 2.95 Å and 3 Mg (1 at 2.82, 1 at 2.83 and 1 at 3.05 Å)", "Pt4": "2 Si at 2.32 and 2.42 Å (136° apart), 4 Pt at 2.76 to 2.93 Å and 3 Mg (1 at 2.77, 1 at 2.80 and 1 at 2.82 Å)", "Si1": "6 Pt at 2.32 to 2.51 Å and 3 Mg (2 at 2.99 and 1 at 3.11 Å) [2 more Mg at 3.68 Å]", "Si2": "6 Pt at 2.32 to 2.41 Å and 1 Mg at 3.25 Å [2 more Mg at 3.58 Å]"}, "shortest_distances_of_other_pairs_Å": {"Si–Si": 3.41, "Mg–Mg": 3.54}, "lowest_mixture_of_other_formulas": [{"formula": "Pt2Si", "space_group": "I4/mmm", "share_of_atoms": 0.6, "formation_energy_eV_per_atom": -0.769, "structure_is_from": "the Materials Project"}, {"formula": "MgPt", "space_group": "P4/mmm", "share_of_atoms": 0.4, "formation_energy_eV_per_atom": -0.912, "structure_is_by_analogy": true}], "energy_above_that_mixture_meV_per_atom": 87}, "structure": {"cell": {"a": 9.63, "b": 5.531, "c": 7.386, "beta": 122.22}, "sites": [["Mg", "2a", 0, 0, 0], ["Mg", "2a", 0.1435, 0, 0.6472], ["Pt", "2a", 0.4886, 0, 0.9996], ["Pt", "2a", 0.5625, 0, 0.4357], ["Pt", "4b", 0.2858, 0.2425, 0.0829], ["Pt", "4b", 0.3774, 0.2496, 0.6113], ["Si", "2a", 0.6212, 0, 0.7843], ["Si", "2a", 0.7489, 0, 0.3128]], "relaxed_in": "r²SCAN", "before_relaxation": {"source": "a calculated one from the Alexandria database", "space_group": "Cm", "cell": {"a": 9.688, "b": 5.576, "c": 7.439, "beta": 122.22}, "sites": [["Mg", "2a", 0, 0, 0], ["Mg", "2a", 0.1396, 0, 0.6416], ["Pt", "2a", 0.4864, 0, 0.9952], ["Pt", "2a", 0.5579, 0, 0.4284], ["Pt", "4b", 0.2836, 0.2429, 0.0786], ["Pt", "4b", 0.3748, 0.25, 0.6094], ["Si", "2a", 0.6196, 0, 0.7781], ["Si", "2a", 0.7475, 0, 0.3096]]}}, "notes_on_the_results": {"notes": ["No lower state came from starting with parallel spins.", "Its electrons could fill whole bands, but these overlap the next by at least 0.98 eV."]}, "run_times": {"relaxation_and_ground_state": ["The learned potential PET-MAD, first guess at the structure, which DFT may not use (10 atoms): 12 s on 4 vCPUs (AMD EPYC).", "Our DFT code, r²SCAN single point, 2 runs (10 atoms): 20 s (48 k-points, spin-polarised) and 21 s (240 k-points, light settings) on 4 vCPUs (AMD EPYC).", "Our DFT code, r²SCAN single point, 3 runs (10 atoms): from 11 s (240 k-points, spin-polarised, light settings) to 17 s (567 k-points) on 16 vCPUs (AMD EPYC), summing to 42 s.", "Our DFT code, r²SCAN relaxation (10 atoms, 240 k-points, 5 steps): 13 s on 16 vCPUs (AMD EPYC).", "Our DFT code, r²SCAN single point with band energies (10 atoms, 288 k-points, bands at 375 k-points): 25 s on 16 vCPUs (AMD EPYC).", "Our DFT code, r²SCAN single point with density of states (10 atoms, 108 k-points, 864-point k-mesh for the density of states): 15 s on 16 vCPUs (AMD EPYC).", "Our DFT code, r²SCAN+SOC single point with density of states (10 atoms, 108 k-points, 864-point k-mesh for the density of states): 31 s on 16 vCPUs (AMD EPYC).", "Together these used 37 vCPU-minutes."]}}